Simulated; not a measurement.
{"formula": "SrPt2Ga2", "space_group": "P4/nmm", "property": "Bader charges", "method": {"name": "r²SCAN, with Bader's analysis of the density", "program": "our DFT code", "known_error": "In our tests on over 100 crystals, our DFT code's and VASP's mean charges of an element differed by 0.01 e in the median, and by about 0.3 e at most, in perchlorates, where our DFT code's match a calculation with all the electrons."}, "notes": ["Sites are numbered by element in the order of the structure's list, and are given only where an element's atoms differ by 0.05 e or more.", "A Bader charge is not an oxidation state: in a salt it's usually smaller, and in an alloy it also counts how the atoms share the space.", "Our own script averages the atoms' charges, and gives any maximum of the density on a bond between two like atoms of a non-metal or metalloid to those atoms.", "Electrons between the atoms, as in an electride, count as an atom's unless the density has a maximum there.", "The values leave out spin–orbit coupling."], "values": {"mean_charges_e": {"Sr": 1.44, "Pt": -1.22, "Ga": 0.5}, "charges_of_unlike_sites_e": {"Pt1": -1.0, "Pt2": -1.44}, "mean_basin_volumes_Å3": {"Sr": 17.8, "Pt": 25.8, "Ga": 14.8}}, "structure": {"origin_choice": 2, "cell": {"a": 4.42, "c": 10.131}, "sites": [["Sr", "2c", 0.25, 0.25, 0.2465], ["Pt", "2a", 0.75, 0.25, 0], ["Pt", "2c", 0.25, 0.25, 0.6278], ["Ga", "2b", 0.75, 0.25, 0.5], ["Ga", "2c", 0.25, 0.25, 0.877]], "relaxed_in": "r²SCAN", "starting_structure": "a calculated one from the Alexandria database"}, "ground_state": {"method": "r²SCAN", "program": "our DFT code", "energy_above_hull_meV_per_atom": 0, "magnetic_order": "none"}, "run_times": {"this_property": ["Our DFT code, r²SCAN single point with Bader charges (10 atoms, 432 k-points): 20 s on 4 vCPUs (AMD EPYC)."]}}